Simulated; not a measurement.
{"formula": "Hg3S2F2", "space_group": "I2_13", "property": "large polarons", "method": {"name": "r²SCAN, by Fröhlich's model and Feynman's solution of it, from the band masses, the Born charges and the vibrations at Γ", "program": "dft", "known_error": "In our tests on six simple semiconductors and halides, the electrons' coupling lay within 20% of the value that follows from measurements in five (listed by Devreese, arXiv:cond-mat/0004497) and was half of it in CuCl (whose measured phonon we took from memory), and holes, edges of d or f bands and compounds of Pb, Bi or Po weren't tested."}, "notes": ["Spin–orbit coupling is left out. Where an edge is made of the levels of Hg, other than s levels, it can change that carrier's mass severalfold, and the other values change with the mass.", "Masses are in electron masses, at the polar phonons' energy from each band edge, and α is the Fröhlich coupling. The model leaves out short-range forces, which can trap a carrier whatever its α.", "Here k is in the reciprocal vectors of the cell that is given.", "The remaining notes are on the crystal's structure and ground state.", "The gap in r²SCAN is typically 20 to 30% too narrow, by our tests."], "values": {"electron_frohlich_coupling": 2.15, "electron_polaron_binding_meV": 50, "electron_polaron_mass_m_e": 0.52, "hole_frohlich_coupling": null, "hole_polaron_binding_meV": null, "hole_polaron_mass_m_e": null, "mean_longitudinal_polar_phonon_meV": 23}, "structure": {"cell": {"a": 8.183}, "sites": [["Hg", "12b", 0.3278, 0, 0.25], ["S", "8a", 0.2887, 0.2887, 0.2887], ["F", "8a", 0.033, 0.033, 0.033]], "relaxed_in": "r²SCAN", "starting_structure": "a measured one from the Crystallography Open Database"}, "ground_state": {"method": "r²SCAN", "program": "dft", "energy_above_hull_meV_per_atom": 0, "magnetic_order": "none"}, "notes_on_the_results": {"notes": ["ε∞ is 5.25 and ε₀ is 22.9, and 1/ε∞ − 1/ε₀, as a mean over directions, is 0.147. The longitudinal polar modes that screen most lie between 10 and 41 meV. One mean stands for them only roughly.", "Electrons, at Γ: the conductivity mass is 0.34, and α uses ⟨√m⟩² = 0.34. Summed over the polar modes, α is 2.15, and with a mean phonon of 23 meV the length √(ħ/2mω) is 22.3 Å. The polaron is bound by 50.1 meV, and its mass is 0.52.", "Holes, at N: the conductivity mass is 2.3, and α uses ⟨√m⟩² = 2.7. Summed over the polar modes, α is 6.05, and with a mean phonon of 23 meV the length √(ħ/2mω) is 7.9 Å. The polaron is bound by 153 meV, and its mass is 19. The polaron's binding and mass are unsure, since so strongly coupled a carrier may well trap itself and hop, which a large polaron's model doesn't describe. None of these numbers for the holes counts as a value, since in r²SCAN another valley at a point near k = (0.7, 0.3, 0.3), or a flat stretch of the band, lies within 0.05 eV of their edge, and the model leaves that out."]}, "run_times": {"this_property": ["r²SCAN DFPT Γ-point phonons, permittivity and Born charges with their ground state (14 atoms, 4×4×4 k-mesh, further k-points of its own for the field's response): 51 s on 16 vCPUs (AMD EPYC).", "r²SCAN single point with band energies, 3 runs (14 atoms, 32 k-points): from 11 s (bands at 19 k-points) to 33 s (bands at 56 k-points) on 4 vCPUs (AMD EPYC), summing to 62 s.", "r²SCAN single point with band energies (14 atoms, 32 k-points, bands at 105 k-points): 17 s on 16 vCPUs (AMD EPYC).", "Together these used 22 vCPU-minutes."]}}